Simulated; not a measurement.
{"material": "amorphous SiO₂/largely crystalline HfO₂ with an oxide layer of 50% Ge and 50% La, at 3.6×10¹⁴ cations/cm²", "family": "thinner and thicker dipole layers between amorphous silica and largely crystalline hafnia", "design": {"dopant": "La", "codopant": "Ge", "share": 50, "cations": 4}, "added_cations_1e14_per_cm2": {"Ge": 1.81, "La": 1.81}, "method": "Learned potentials made this structure. NEP89 quenched the two films, and PET-MAD relaxed them, and then, with every mass set to 25 u, melted the middle of the stack at 5000 K, held it at 3200 K for 4.5 ps, cooled it to 1400 K in 9 ps and then to 100 K, and relaxed it. r²SCAN at 500 eV (PAW, Γ point, dipole correction) then relaxed it for up to 12 steps, towards 0.12 eV/Å. Atoms tagged 0 stayed where the potentials put them, and those tagged 2 moved as one body. The undoped stacks' and crystalline oxides' values were calculated beforehand in the DFT code, with the same PAW files. A threshold shift is the vacuum step of a blank, which is the same stack with a layer of HfO₂, less this stack's. The blank's layer has as many cations as this one. What HSE06 adds to the blank is taken from a blank with eight. No cell was tested for whether bonds still join the silica to the hafnia.", "check_against_measurements": "At this dose the method failed its check. With La, Al and Y, mean shifts from the blank were 0.165 V off, where predicting no shift gives 0.166, though the three came out in the measured order. From the stack with no layer, which wasn't the check's zero, they were 0.05 V off. The measured values were interpolated or scaled from other doses, and the other elements and quantities are unchecked at this one. No measured shift was compared for Ge. Measured with La alone, in other stacks: −55 mV for each 10¹⁴/cm² (Suarez-Segovia et al., IEEE Electron Device Letters), and −0.35 V from a cap of unknown dose (Sato et al., VLSI Symposium 2008).", "limits": "There is no silicon channel, gate metal or fixed charge, and the layer was put at the interface by hand. The potentials have no explicit long-range electrostatics. PET-MAD's energies favour large dipoles more than r²SCAN's do, so it probably exaggerates differences between layers. The slab's free faces can set its gap. The melt's height is fixed by an assumed volume for each oxide, which the added thickness mostly repeats.", "note": "This is one small glass. Its step scatters from glass to glass by 0.6 to 1.2 V, depending on the layer, so only the mean of many is a prediction. A state's shares are as the DFT code divides it among the atoms, and another division would give other shares.", "zero_of_the_shifts": "The blank only adds HfO₂ to HfO₂, which should shift nothing, yet its vacuum step lies 0.21 ± 0.05 V from that of the stack with no layer, for an unknown cause. So the zero of these shifts is unsure by about that much, and those from the blank were mostly more negative than the measured ones.", "threshold_shift_of_all_cells_V": {"mean": -0.225, "standard_error": 0.069, "cells": 127, "mean_from_the_stack_with_no_layer": -0.007}, "r2SCAN": {"vacuum_step_hafnia_less_silica_eV": -2.071, "slab_gap_eV": 3.899, "highest_filled_state_shares": {"O": 0.94, "Si": 0.03, "Hf": 0.01, "La": 0.03, "Ge": 0.0}, "lowest_empty_state_shares": {"O": 0.44, "Si": 0.0, "Hf": 0.47, "La": 0.01, "Ge": 0.08}, "threshold_shift_V": 0.695, "largest_force_left_eV_per_angstrom": 0.107, "dopants": {"Ge": {"effective_coordination_number": 4.39, "oxygen_bond_angstrom": 1.807, "share_of_its_oxygens_on_Si": 0.11, "share_of_its_oxygens_on_Hf": 0.78}, "La": {"effective_coordination_number": 4.12, "oxygen_bond_angstrom": 2.336, "share_of_its_oxygens_on_Si": 0.22, "share_of_its_oxygens_on_Hf": 0.67}}, "Si_O_Si_bridges": 43, "oxygens_on_one_Si": 10, "O_O_bonds": 0}, "structure_from_the_learned_potentials": {"cell_angstrom": [10.5, 10.5, 28.0], "elements": "O O O O Si O O Si O O O Si O O Si O O Si O O O O O O O O O O Si O Si O Si O O Si O Si O O O O Si O Si O O Si O O Si Si Si O O Si O O O O O Si Si O Si Si O Si Si Si O O O O O O O O O O Hf Hf Hf Hf Hf O Hf O O Hf Hf O O O O O O O O Hf O O O Hf Hf O Hf O O Hf Hf O Hf O O Hf O O O O O O Hf O O Hf Hf Hf O O Hf Hf Hf O Hf O O O O O O O O O O O O O La O O Ge La O Ge", "tags": "01000010101100001000110010110110011101110110101010101000111111100011011021212121222121112212122222112212122111122221211112211211211122221111122111111111111", "positions_angstrom": [[1.927, 1.31, 7.687], [1.554, 3.425, 15.506], [3.949, 4.829, 5.916], [0.362, 1.265, 5.566], [1.901, 1.433, 6.054], [4.692, 8.739, 5.431], [7.306, 5.67, 12.476], [2.369, 4.428, 6.045], [2.103, 3.348, 10.99], [0.579, 6.617, 7.489], [4.425, 6.363, 11.76], [6.445, 4.419, 11.941], [9.398, 4.539, 7.266], [5.057, 4.369, 8.116], [8.849, 8.543, 6.111], [2.846, 0.21, 5.539], [1.581, 1.627, 12.792], [0.757, 1.27, 8.803], [10.086, 7.746, 5.39], [2.122, 8.178, 5.91], [2.26, 9.957, 14.614], [7.482, 3.211, 11.742], [7.41, 8.107, 5.478], [7.438, 3.297, 8.492], [5.314, 2.562, 9.936], [5.612, 6.641, 6.725], [4.845, 8.122, 9.782], [0.283, 2.752, 9.316], [5.364, 5.053, 6.685], [1.192, 6.408, 11.853], [5.265, 2.676, 14.225], [6.166, 9.104, 7.55], [8.04, 3.655, 7.015], [0.305, 5.181, 9.622], [10.413, 8.1, 10.043], [8.926, 8.225, 9.344], [9.86, 1.13, 7.998], [8.945, 2.716, 12.162], [3.794, 1.213, 11.42], [10.117, 3.74, 11.729], [2.357, 2.89, 5.492], [8.304, 9.605, 10.024], [7.778, 6.968, 11.606], [6.804, 4.389, 6.204], [0.601, 3.819, 10.45], [1.598, 4.3, 7.501], [4.223, 8.911, 12.337], [5.981, 8.136, 6.242], [6.467, 0.595, 11.31], [1.528, 5.65, 5.291], [5.158, 1.105, 10.54], [9.491, 1.085, 6.411], [6.05, 3.767, 9.221], [8.904, 10.156, 5.96], [3.611, 9.394, 7.737], [0.962, 7.053, 5.972], [5.26, 3.8, 12.927], [9.201, 7.357, 12.256], [8.067, 6.966, 9.966], [1.478, 0.757, 10.189], [6.13, 4.857, 10.407], [7.992, 0.043, 11.325], [4.975, 7.822, 11.392], [8.875, 8.168, 7.685], [4.966, 9.235, 8.628], [0.256, 5.11, 8.004], [6.557, 8.008, 11.772], [0.186, 7.623, 11.61], [3.306, 9.262, 6.138], [2.249, 1.683, 11.332], [5.037, 0.182, 9.264], [8.444, 2.309, 6.191], [2.562, 6.656, 22.647], [9.334, 0.324, 18.986], [2.558, 1.407, 22.65], [4.686, 0.137, 16.992], [6.059, 9.097, 22.706], [10.315, 0.454, 14.402], [4.307, 1.447, 20.696], [9.513, 5.789, 18.906], [9.56, 5.285, 21.176], [4.31, 2.7, 22.28], [0.811, 7.949, 22.278], [5.784, 4.202, 17.312], [7.808, 7.95, 22.277], [2.545, 0.679, 19.028], [0.974, 6.912, 18.585], [8.099, 8.27, 17.323], [7.809, 1.449, 20.695], [0.81, 2.699, 22.278], [0.673, 1.46, 18.557], [2.56, 9.097, 22.709], [5.826, 7.952, 18.295], [0.811, 4.171, 20.89], [0.806, 1.448, 20.694], [2.56, 3.848, 22.707], [9.558, 6.654, 22.648], [7.807, 6.699, 20.693], [0.984, 5.788, 16.914], [1.812, 1.574, 14.737], [6.058, 6.656, 22.648], [9.56, 3.845, 22.701], [2.578, 5.415, 19.07], [2.562, 0.035, 21.181], [9.722, 9.552, 16.904], [6.059, 1.407, 22.65], [6.06, 5.286, 21.177], [8.931, 2.554, 13.781], [7.529, 5.296, 17.046], [7.668, 6.697, 18.496], [4.444, 1.308, 18.489], [7.809, 9.422, 20.89], [6.06, 0.036, 21.18], [9.56, 9.094, 22.701], [6.06, 3.847, 22.704], [6.29, 9.426, 16.953], [4.308, 6.697, 20.691], [5.579, 8.702, 15.296], [10.355, 8.44, 15.36], [2.679, 7.963, 18.382], [5.991, 5.469, 19.079], [4.309, 4.17, 20.89], [4.309, 7.948, 22.278], [6.303, 1.456, 14.06], [5.793, 3.569, 15.47], [7.81, 2.7, 22.278], [3.897, 8.739, 14.259], [8.158, 0.769, 14.309], [4.31, 9.42, 20.891], [9.009, 2.585, 18.126], [2.45, 4.362, 17.134], [4.199, 6.819, 18.597], [9.561, 0.035, 21.178], [0.814, 9.422, 20.891], [2.56, 5.285, 21.177], [7.809, 4.172, 20.889], [3.934, 3.02, 17.633], [6.334, 2.574, 18.437], [4.218, 5.541, 17.002], [0.012, 8.553, 18.338], [6.422, 0.205, 18.962], [9.56, 1.403, 22.65], [0.809, 6.696, 20.693], [7.942, 0.118, 16.249], [3.739, 2.152, 14.449], [3.105, 7.035, 14.404], [1.054, 3.31, 18.127], [8.171, 9.975, 12.842], [2.854, 5.365, 12.918], [0.659, 0.642, 16.775], [9.056, 1.307, 11.332], [7.79, 1.507, 18.829], [9.668, 4.306, 16.772], [0.759, 8.918, 12.465], [0.591, 9.394, 14.113]]}, "structure_after_r2SCAN": {"cell_angstrom": [10.5, 10.5, 28.0], "elements": "O O O O Si O O Si O O O Si O O Si O O Si O O O O O O O O O O Si O Si O Si O O Si O Si O O O O Si O Si O O Si O O Si Si Si O O Si O O O O O Si Si O Si Si O Si Si Si O O O O O O O O O O Hf Hf Hf Hf Hf O Hf O O Hf Hf O O O O O O O O Hf O O O Hf Hf O Hf O O Hf Hf O Hf O O Hf O O O O O O Hf O O Hf Hf Hf O O Hf Hf Hf O Hf O O O O O O O O O O O O O La O O Ge La O Ge", "tags": "01000010101100001000110010110110011101110110101010101000111111100011011021212121222121112212122222112212122111122221211112211211211122221111122111111111111", "positions_angstrom": [[1.927, 1.31, 7.687], [1.768, 3.563, 15.295], [3.949, 4.829, 5.916], [0.362, 1.265, 5.566], [1.901, 1.433, 6.054], [4.692, 8.739, 5.431], [7.407, 5.686, 12.468], [2.369, 4.428, 6.045], [2.159, 3.314, 10.954], [0.579, 6.617, 7.489], [4.551, 6.356, 11.742], [6.542, 4.447, 11.903], [9.398, 4.539, 7.266], [5.057, 4.369, 8.116], [8.849, 8.543, 6.111], [2.846, 0.21, 5.539], [1.603, 1.589, 12.766], [0.757, 1.27, 8.803], [10.086, 7.746, 5.39], [2.122, 8.178, 5.91], [2.445, 9.981, 14.458], [7.586, 3.237, 11.761], [7.41, 8.107, 5.478], [7.438, 3.297, 8.492], [5.33, 2.586, 9.968], [5.612, 6.641, 6.725], [4.877, 8.11, 9.765], [0.281, 2.742, 9.336], [5.364, 5.053, 6.685], [1.29, 6.386, 11.798], [5.419, 2.67, 14.111], [6.166, 9.104, 7.55], [8.04, 3.655, 7.015], [0.332, 5.175, 9.618], [10.506, 8.076, 9.964], [8.998, 8.218, 9.321], [9.86, 1.13, 7.998], [9.045, 2.749, 12.179], [3.828, 1.186, 11.412], [10.209, 3.765, 11.737], [2.357, 2.89, 5.492], [8.409, 9.608, 10.004], [7.892, 6.968, 11.582], [6.804, 4.389, 6.204], [0.662, 3.82, 10.436], [1.598, 4.3, 7.501], [4.37, 8.925, 12.312], [5.981, 8.136, 6.242], [6.536, 0.596, 11.238], [1.528, 5.65, 5.291], [5.194, 1.104, 10.524], [9.491, 1.085, 6.411], [6.061, 3.771, 9.213], [8.904, 10.156, 5.96], [3.611, 9.394, 7.737], [0.962, 7.053, 5.972], [5.337, 3.798, 12.84], [9.33, 7.349, 12.212], [8.17, 6.947, 9.947], [1.488, 0.737, 10.175], [6.238, 4.872, 10.372], [8.049, 0.024, 11.301], [5.08, 7.816, 11.361], [8.875, 8.168, 7.685], [4.966, 9.235, 8.628], [0.256, 5.11, 8.004], [6.664, 8.0, 11.709], [0.299, 7.608, 11.52], [3.306, 9.262, 6.138], [2.282, 1.65, 11.306], [5.043, 0.192, 9.247], [8.444, 2.309, 6.191], [2.841, 6.804, 22.412], [9.609, 0.442, 18.754], [2.837, 1.555, 22.414], [4.923, 0.215, 16.79], [6.339, 9.245, 22.47], [10.363, 0.28, 14.415], [4.586, 1.595, 20.46], [9.806, 5.941, 18.693], [9.84, 5.433, 20.94], [4.589, 2.848, 22.044], [1.09, 8.097, 22.042], [6.072, 4.302, 17.096], [8.088, 8.098, 22.042], [2.815, 0.799, 18.811], [1.254, 7.064, 18.333], [8.404, 8.371, 17.11], [8.088, 1.597, 20.459], [1.089, 2.847, 22.043], [0.939, 1.583, 18.34], [2.84, 9.245, 22.474], [6.14, 8.052, 18.162], [1.091, 4.319, 20.654], [1.085, 1.596, 20.458], [2.84, 3.996, 22.472], [9.838, 6.802, 22.412], [8.086, 6.847, 20.457], [1.247, 5.892, 16.698], [1.999, 1.606, 14.693], [6.337, 6.804, 22.412], [9.839, 3.993, 22.465], [2.854, 5.547, 18.834], [2.842, 0.183, 20.945], [9.981, 9.645, 16.616], [6.339, 1.555, 22.414], [6.339, 5.434, 20.941], [9.098, 2.588, 13.804], [7.821, 5.378, 16.803], [7.966, 6.782, 18.256], [4.708, 1.421, 18.264], [8.089, 9.57, 20.654], [6.339, 0.184, 20.944], [9.84, 9.242, 22.465], [6.34, 3.995, 22.469], [6.534, 9.504, 16.805], [4.587, 6.845, 20.455], [5.802, 8.676, 15.22], [10.688, 8.35, 15.247], [2.99, 8.064, 18.076], [6.28, 5.567, 18.849], [4.589, 4.318, 20.655], [4.589, 8.096, 22.042], [6.425, 1.436, 13.91], [6.041, 3.57, 15.3], [8.09, 2.848, 22.043], [4.085, 8.746, 14.228], [8.288, 0.777, 14.187], [4.589, 9.568, 20.655], [9.293, 2.675, 17.854], [2.722, 4.479, 16.93], [4.492, 6.921, 18.359], [9.841, 0.183, 20.942], [1.093, 9.57, 20.656], [2.84, 5.433, 20.942], [8.089, 4.32, 20.653], [4.203, 3.136, 17.435], [6.616, 2.686, 18.228], [4.513, 5.634, 16.774], [0.367, 8.746, 18.059], [6.676, 0.321, 18.755], [9.84, 1.551, 22.415], [1.088, 6.844, 20.458], [8.137, 0.232, 16.133], [3.9, 2.164, 14.395], [3.27, 7.056, 14.344], [1.328, 3.424, 17.919], [8.206, 9.904, 12.795], [2.963, 5.358, 12.87], [1.018, 0.839, 16.525], [9.11, 1.298, 11.423], [8.066, 1.614, 18.581], [9.963, 4.382, 16.464], [0.895, 8.932, 12.311], [0.813, 9.349, 13.973]]}, "run_times": ["melt and quench of 2 cells with the learned potential PET-MAD, 64 runs (155 atoms): 2,180 to 5,433 s each on 4 vCPUs (AMD EPYC, Intel Xeon).", "r²SCAN relaxation, 128 runs (155 atoms): 104 to 811 s each on 16 vCPUs (AMD EPYC, Intel Xeon).", "HSE06 single point, 4 runs (155 atoms): 494 to 588 s each on 16 vCPUs (AMD EPYC)."]}